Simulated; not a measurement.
{"formula": "Ca7Au3", "space_group": "Pbca", "property": "plasma frequency and Fermi velocity", "method": {"name": "r²SCAN", "program": "The DFT code and BoltzTraP2 26.3.1", "known_error": "In our tests on 28 metals, its plasma frequencies missed the measured ones by 13% in the median and were mostly too high, most of all in the magnets Fe and FeSn, at 1.7 and 2.6 times the measured."}, "notes": ["BoltzTraP2 interpolated the bands from 770 irreducible k-points. The sums over the Fermi surface are at 300 K, without spin–orbit coupling. The plasma frequency is Drude's, unscreened. All electrons are taken to have one mean free path λ, which isn't calculated. Correlations that make electrons heavier are left out."], "caution": "Some of these results are doubtful; see the notes after them.", "structure": {"cell": {"a": 6.728, "b": 20.609, "c": 18.022}, "sites": [["Ca", "8c", 0.0417, 0.2157, 0.1846], ["Ca", "8c", 0.0444, 0.125, 0.3746], ["Ca", "8c", 0.0599, 0.0294, 0.1891], ["Ca", "8c", 0.2149, 0.2157, 0.9778], ["Ca", "8c", 0.2408, 0.1275, 0.5823], ["Ca", "8c", 0.2509, 0.6271, 0.7873], ["Ca", "8c", 0.248, 0.0274, 0.9776], ["Au", "8c", 0.0262, 0.0207, 0.656], ["Au", "8c", 0.039, 0.7316, 0.6613], ["Au", "8c", 0.0386, 0.6164, 0.4401]], "relaxed_in": "r²SCAN", "starting_structure": "a measured one from the Crystallography Open Database"}, "values": {"plasma_frequency_eV": 1.67, "rms_fermi_velocity_1e5_m_per_s": 2.34, "resistivity_times_mean_free_path_1e-16_ohm_m2": 44.6, "lowest_plasma_frequency_eV": 1.42, "highest_plasma_frequency_eV": 1.91, "resistivity_times_mean_free_path_along_best_axis_1e-16_ohm_m2": 35.3, "resistivity_times_mean_free_path_along_worst_axis_1e-16_ohm_m2": 58.4}, "ground_state": {"method": "r²SCAN", "program": "dft", "energy_above_hull_meV_per_atom": 0, "magnetic_order": "none"}, "notes_on_the_results": {"notes": ["The plasma frequency is 1.91 eV along a, 1.66 along c and 1.42 along b, with a root mean square of 1.67. On their own k-mesh, these sums have 0.61 states per eV and atom at the Fermi level.", "The resistivity times λ is 35.3 × 10⁻¹⁶ Ω m² along a, 45.8 along c and 58.4 along b, with a harmonic mean of 44.6.", "These figures aren't quite converged: between the two densest k-meshes that were used, the lowest, the middle and the highest plasma frequency differ by 0.11, 0.06 and 0.06 eV, and their root mean square by 4%."]}, "run_times": {"this_property": ["r²SCAN single point with band energies, 12 runs (80 atoms, 20 k-points): from 1.9 min (bands at 27 k-points) to 42 min (bands at 320 k-points) on 16 vCPUs, summing to 4.7 h.", "BoltzTraP2, band interpolation and Boltzmann transport, 6 runs (80 atoms): from 3 s (36 bands, 15 irreducible k-points) to 11 s (37 bands, 770 irreducible k-points) on 4 vCPUs (AMD EPYC), summing to 30 s.", "Together these used 75 vCPU-hours."]}}